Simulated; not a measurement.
{"formula": "Re2P", "space_group": "Pnma", "property": "the elastic constants, and the bulk, shear and Young's moduli, in a hybrid", "method": {"name": "small strains in a hybrid, starting from the crystal as relaxed in PBE0", "program": "dft", "run_in": "PBE0", "as_run": ["The DFT code strained the relaxed crystal in PBE0. Its stresses are corrected for a coarse k-mesh by runs of r²SCAN. r²SCAN has next to no gap there, so a second coarse mesh checks that correction. With unscreened exchange a metal's shear constants may be further off."], "in_general": "The crystal is strained slightly along each independent direction, in the hybrid that relaxed it and its own magnetic order. Each cell's atoms are relaxed on a coarse k-mesh, and r²SCAN's change of stress on a fine one corrects for that, except in a magnetic or correlated insulator, or where a strain nearly closes r²SCAN's gap. The moduli are Hill's means at 0 K. The DFT code relaxes the crystal and each strained cell's atoms, and gives the stresses. Our own scripts combine them and fit the constants.", "caveats": ["Those differ slightly, which adds to the error of any difference between the runs, and can by itself fail a check."]}, "caution": "Some of these results are doubtful; see the notes after them.", "values": {"bulk_modulus_in_GPa": 342, "shear_modulus_in_GPa": 220, "Young's_modulus_in_GPa": 543}, "structure": {"cell": {"a": 5.503, "b": 2.928, "c": 10.018}, "sites": [["Re", "4c", 0.1477, 0.25, 0.2132], ["Re", "4c", 0.1747, 0.25, 0.9354], ["P", "4c", 0.0988, 0.25, 0.6009]], "relaxed_in": "PBE0", "starting_structure": "a measured one from the Crystallography Open Database"}, "notes_on_the_results": {"notes": ["The DFT code strained the relaxed crystal in PBE0. Its stresses are corrected for a coarse k-mesh by runs of r²SCAN. r²SCAN has next to no gap there, so a second coarse mesh checks that correction. With unscreened exchange a metal's shear constants may be further off.", "Elastic constants in GPa (atoms relaxed under strains of about 2%, x along a and y in the plane of a and b): C₁₁ = 746, C₁₂ = 212, C₁₃ = 217, C₂₂ = 588, C₂₃ = 185, C₃₃ = 545, C₄₄ = 250, C₅₅ = 225, C₆₆ = 210.", "A polycrystal, by Hill's mean: bulk modulus 342 GPa, shear modulus 220 GPa, Young's modulus 543 GPa, Poisson's ratio 0.23.", "With 120 k-points on the coarse mesh in place of 72, the bulk and shear moduli are 341 and 216 GPa, and single strains' stiffnesses move by up to 8%.", "Held at PBE0's lattice and not its own, and with its atoms relaxed, r²SCAN gives a bulk modulus of 337 GPa and a shear modulus of 205 GPa."], "on_the_method": {"caveats": ["With 120 k-points on the coarse mesh in place of 72, the bulk and shear moduli are 341 and 216 GPa, and single strains' stiffnesses move by up to 8%."]}}, "run_times": {"this_calculation": ["r²SCAN relaxation in a fixed cell for the elastic constants, 7 runs (12 atoms, 1,320 k-points): from 74 s (5 steps) to 2.8 min (6 steps) on 16 vCPUs, summing to 14 min.", "PBE0 relaxation in a fixed cell for the elastic constants, 6 runs (12 atoms, 72 k-points): from 4.4 min (7 steps) to 7.5 min (6 steps) on 16 vCPUs (AMD EPYC), summing to 37 min.", "r²SCAN single point for the elastic constants, 12 runs (12 atoms): from 7 s (72 k-points) to 15 s (120 k-points) on 4 vCPUs (AMD EPYC), summing to 2.2 min.", "r²SCAN single point for the elastic constants, 6 runs (12 atoms, 1,320 k-points): 15 to 34 s each on 16 vCPUs, summing to 1.9 min.", "PBE0 single point for the elastic constants, 6 runs (12 atoms, 120 k-points): 98 s to 3.6 min each on 16 vCPUs, summing to 14 min.", "Together these used 18 vCPU-hours."]}}